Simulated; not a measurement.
{"formula": "La3Cu2S6", "space_group": "I4/mmm", "property": "orbital make-up of the electronic states", "method": {"name": "r²SCAN, with Löwdin's projections of the states", "program": "our DFT code", "known_error": "In our tests on 61 crystals, our DFT code and VASP agreed within 0.05 eV on a centre and 1 point on a share nine times in ten, but another choice of orbitals often changes a share by 10 to 60% of itself, and typically moves a centre by 0.1 eV, or by 0.3 for an early metal's d and 0.7 for a metal's p."}, "notes": ["Our DFT code projects the states on free atoms' orbitals, made orthogonal by Löwdin's method, and our own script averages over energy, so counts and shares are approximate.", "A shell's centre is the mean energy of the middle 80% of its filled states, over all its element's atoms, and its marks are the means around their 10% and 90% points. Its count includes its share of the bonds, so a formally empty shell has one too.", "Energies are from the Fermi level, and states are counted down to −12 eV, or −17 for La 5d and S 3p. A shell may have gaps between its marks, so its centre is a mean and needn't be a level. Weight in a distant band can pull a mark far out, and the centre too.", "Densities of states are of both spins, and are converged to about 5%, except beside narrow peaks and in dips. Those at the Fermi level are averaged over about 0.1 eV, so beside a steep edge they take in its tail.", "The rest of the states lies in shells that aren't named, such as most elements' outer s, or in no orbital, as between the atoms. Most metals' empty p shells aren't projected on, so their neighbours' counts and shares take in part of that weight.", "The d shell of La is wide enough to take in part of the neighbours' states, so its weight in the filled states and at the Fermi level can be too high.", "The f shell of La is empty in the free atom, so its count is mixed in from other states, and its weight in the filled states and at the Fermi level depends much on the projection."], "structure": {"cell": {"a": 4.569, "c": 22.878}, "sites": [["La", "2a", 0, 0, 0], ["La", "4e", 0, 0, 0.1725], ["Cu", "4e", 0, 0, 0.4023], ["S", "4e", 0, 0, 0.2956], ["S", "8g", 0, 0.5, 0.0824]], "relaxed_in": "r²SCAN", "starting_structure": "a calculated one from the Alexandria database"}, "values": {"filled_shells": {"La 5d": {"electrons_per_atom": 1.7, "centre_eV": null, "lower_mark_eV": null, "upper_mark_eV": -2.0}, "La 4f": {"electrons_per_atom": 0.2, "centre_eV": -2.48, "lower_mark_eV": -4.6, "upper_mark_eV": -1.2}, "Cu 3d": {"electrons_per_atom": 9.6, "centre_eV": -2.98, "lower_mark_eV": -4.8, "upper_mark_eV": -1.5}, "S 3p": {"electrons_per_atom": 4.7, "centre_eV": -3.59, "lower_mark_eV": -5.7, "upper_mark_eV": -1.6}}, "states_at_the_fermi_level_per_eV_per_atom": 0.094, "mean_states_per_eV_per_atom_in_ranges_from_the_fermi_level": {"−1.5 to 0 eV": 0.29, "−0.3 to 0 eV": 0.097, "0 to 0.3 eV": 0.11, "0 to 1.5 eV": 0.22}, "shares_at_the_fermi_level_percent": {"S 3p": 51, "Cu 3d": 33, "La 5d": 4, "La 4f": 3, "the rest": 8}, "states_at_the_fermi_level_per_eV_per_atom_of_its_element": {"La 5d": 0.015, "La 4f": 0.011, "Cu 3d": 0.17, "S 3p": 0.089}}, "ground_state": {"method": "r²SCAN", "program": "our DFT code", "energy_above_hull_meV_per_atom": 86, "magnetic_order": "none"}, "notes_on_the_results": {"notes": ["Part of La 5d lies far down, among the s bands, which pull its lower mark down to −12.8 eV, and can pull its centre too, which comes out at −4.64 eV, so neither is given as a value.", "Within 1.5 eV of the Fermi level the density of states, per eV and atom and averaged over about 0.1 eV, is highest (0.77) at the upper end of that range. Within 1.5 eV of the Fermi level it is lowest (0.092) at −0.05 eV."]}, "run_times": {"this_property": ["Our DFT code, r²SCAN single point with density of states (11 atoms, 8×8×8 k-mesh, 15×15×15 k-mesh for the density of states): 21 s on 16 vCPUs (AMD EPYC)."]}}